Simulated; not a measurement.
{"formula": "Co6AlSi", "space_group": "P4/mmm", "property": "Bader charges", "method": {"name": "r²SCAN, with Bader's analysis of the density", "program": "our DFT code", "known_error": "In our tests on over 100 crystals, our DFT code's and VASP's mean charges of an element differed by 0.01 e in the median, and by about 0.3 e at most, in perchlorates, where our DFT code's match a calculation with all the electrons."}, "notes": ["Sites are numbered by element in the order of the structure's list, and are given only where an element's atoms differ by 0.05 e or more.", "A Bader charge is not an oxidation state: in a salt it's usually smaller, and in an alloy it also counts how the atoms share the space.", "Our own script averages the atoms' charges, and gives any maximum of the density on a bond between two like atoms of a non-metal or metalloid to those atoms.", "Electrons between the atoms, as in an electride, count as an atom's unless the density has a maximum there.", "The remaining notes are on the crystal's structure and ground state.", "r²SCAN puts the magnetic metals Cr, Fe and Co too low in energy beside many of their compounds, so one that has been made can seem unstable, most of all where that element is among its competing phases.", "r²SCAN can give a metal moments that are too large, or that the real one lacks, and can choose the wrong order."], "caution": "The crystal's structure or ground state is in some doubt; see the notes after the results.", "values": {"mean_charges_e": {"Co": -0.37, "Al": 1.96, "Si": 0.23}, "charges_of_unlike_sites_e": {"Co1": 0.1, "Co2": -0.02, "Co3": -0.57}, "mean_basin_volumes_Å3": {"Co": 11.9, "Al": 5.2, "Si": 11.3}}, "structure": {"cell": {"a": 3.954, "c": 5.614}, "sites": [["Co", "1a", 0, 0, 0], ["Co", "1d", 0.5, 0.5, 0.5], ["Co", "4i", 0, 0.5, 0.2419], ["Al", "1b", 0, 0, 0.5], ["Si", "1c", 0.5, 0.5, 0]], "relaxed_in": "r²SCAN", "starting_structure": "a calculated one from the Open Quantum Materials Database"}, "ground_state": {"method": "r²SCAN", "program": "our DFT code", "energy_above_hull_meV_per_atom": 18, "magnetic_order": "ferromagnetic"}, "notes_on_the_results": {"notes": ["The remaining notes are on the crystal's structure and ground state.", "Another structure of this formula, one built by analogy with a form of Ni₆AlSi, in space group P4/mmm too but with its atoms arranged differently, lies 8 meV per atom below the crystal."]}, "run_times": {"this_property": ["Our DFT code, r²SCAN single point with Bader charges (8 atoms, 972 k-points, spin-polarised): 98 s on 4 vCPUs (AMD EPYC)."]}}